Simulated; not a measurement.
{"formula": "TlCrH2Cl8", "space_group": "P-1", "property": "electric field gradients and quadrupole couplings", "method": {"name": "r²SCAN+U+rVV10 (U = 1 eV on Cr)", "program": "dft", "known_error": "In our tests on 74 crystals, none a known magnet or with a U, 83 quadrupole couplings lay typically 10% from the measured ones, but small ones can be far off, and in four salts with nearly degenerate d orbitals Fe's Mössbauer splittings were mostly 1.6 to 3 times too large."}, "notes": ["The gradients are for atoms at rest. Vzz is the tensor's principal value of largest size. A coupling is the size of eQVzz/h, for the isotope's tabulated quadrupole moment Q (Stone, IAEA, INDC(NDS)-0833, 2021). A site's number counts its element's sites in the structure's order.", "Spin–orbit coupling is left out, which can move the gradients at and beside Tl. In our tests it moved some heavy elements' by next to nothing, and Bi's in Bi₂Se₃ by over half.", "We haven't compared a gradient at Tl with measurement, so the known error doesn't cover it.", "The gradients are those of the magnetic state, whose order, uneven filling of the orbitals or slight distortion can give a site a gradient or an asymmetry that the structure's symmetry forbids. Where it makes a site's atoms differ, the largest is given. An NQR line leaves out the hyperfine field of that order, which would split it.", "Our tests had no ²H.", "The remaining notes are on the crystal's structure and ground state.", "In our tests on five chlorides and bromides, the gap in r²SCAN with a U was up to 1.5 eV too narrow.", "r²SCAN+U+rVV10 can choose the wrong magnetic order, or give one to a crystal that really has none."], "caution": "Some of these results are doubtful; see the notes after them.", "structure": {"cell": {"a": 5.939, "b": 6.25, "c": 7.281, "alpha": 89.74, "beta": 89.97, "gamma": 91.8}, "sites": [["Tl", "1a", 0, 0, 0], ["Cr", "1b", 0, 0, 0.5], ["H", "2i", 0.2587, 0.3184, 0.7281], ["Cl", "2i", 0.2073, 0.8201, 0.7235], ["Cl", "2i", 0.2384, 0.8595, 0.277], ["Cl", "2i", 0.2467, 0.3075, 0.529], ["Cl", "2i", 0.2688, 0.3241, 0.9626]], "relaxed_in": "r²SCAN+U+rVV10 (U = 1 eV on Cr)", "starting_structure": "a calculated one from the Alexandria database"}, "values": {"sites": {"Tl": {"Vzz_1e21_V_per_m2": 13.1, "asymmetry": 0.91}, "Cr": {"Vzz_1e21_V_per_m2": 1.72, "asymmetry": 0.09, "isotope": "53Cr", "quadrupole_coupling_size_MHz": 6.23, "highest_NQR_line_MHz": 3.12}, "H": {"Vzz_1e21_V_per_m2": 0.7, "asymmetry": 0.25, "isotope": "2H", "quadrupole_coupling_size_MHz": 0.048, "highest_NQR_line_MHz": 0.039}, "Cl1": {"Vzz_1e21_V_per_m2": -13.7, "asymmetry": 0.42, "Vzz_axis": "at 90° to its shortest bond (to Cr)", "isotope": "35Cl", "quadrupole_coupling_size_MHz": 27.1, "highest_NQR_line_MHz": 13.9}, "Cl2": {"Vzz_1e21_V_per_m2": -13.7, "asymmetry": 0.43, "Vzz_axis": "at 90° to its shortest bond (to Cr)", "isotope": "35Cl", "quadrupole_coupling_size_MHz": 27.0, "highest_NQR_line_MHz": 13.9}, "Cl3": {"Vzz_1e21_V_per_m2": -17.9, "asymmetry": 0.76, "Vzz_axis": "at 90° to the line to its nearest atom, an H", "isotope": "35Cl", "quadrupole_coupling_size_MHz": 35.3, "highest_NQR_line_MHz": 19.3}, "Cl4": {"Vzz_1e21_V_per_m2": -14.8, "asymmetry": 0.7, "Vzz_axis": "at 90° to the line to its nearest atom, an H", "isotope": "35Cl", "quadrupole_coupling_size_MHz": 29.3, "highest_NQR_line_MHz": 15.8}}}, "ground_state": {"method": "r²SCAN+U+rVV10", "program": "dft", "energy_above_hull_meV_per_atom": 39, "magnetic_order": "antiferromagnetic"}, "notes_on_the_results": {"notes": ["By Löwdin's projections, Cl1's p orbital along the axis of Vzz holds 1.94 electrons, and the two across it 1.72 each on average; Cl3's p orbital along the axis of Vzz holds 1.97 electrons, and the two across it 1.66 each on average; Cl4's p orbital along the axis of Vzz holds 1.96 electrons, and the two across it 1.69 each on average. These counts move charge from anions to cations, so they compare only between sites with like neighbours, and to about 0.03 electron. In our tests such counts followed large changes of a gradient, but not always those of about 10%.", "Where the asymmetry is near 1, Vzz's sign and axis say little."]}, "run_times": {"this_property": ["r²SCAN+U+rVV10 single point with electric field gradients (24 atoms, 72 k-points, spin-polarised): 57 s on 16 vCPUs (Intel Xeon).", "r²SCAN+U+rVV10 single point (24 atoms, 72 k-points, spin-polarised): 51 s on 16 vCPUs (Intel Xeon).", "Together these used 29 vCPU-minutes."]}}